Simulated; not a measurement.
{"material": "amorphous SiO₂/largely crystalline HfO₂ with an oxide layer of 75% Sc and 25% C", "family": "dipole layers between amorphous silica and largely crystalline hafnia", "design": {"dopant": "Sc", "codopant": "C", "share": 25}, "added_cations_1e14_per_cm2": {"C": 1.81, "Sc": 5.44}, "method": "Learned potentials made this structure. NEP89 quenched the two films, and PET-MAD relaxed them, and then, with every mass set to 25 u, melted the middle of the stack at 5000 K, held it at 3200 K for 4.5 ps, cooled it to 1400 K in 9 ps and then to 100 K, and relaxed it. r²SCAN at 500 eV (PAW, Γ point, dipole correction) then relaxed it for up to 12 steps, towards 0.12 eV/Å. Atoms tagged 0 stayed where the potentials put them, and those tagged 2 moved as one body. The undoped stacks' and crystalline oxides' values were calculated beforehand in the DFT code, with the same PAW files. A threshold shift is the vacuum step of a blank, which is the same stack with a layer of HfO₂, less this stack's. In trials with C alone, no chain of bonds joined the silica to the hafnia in 12 of 16 cells. The shift of such a cell is that of two separate faces with the oxide between them, and not of a bonded gate stack. About half of the carbon was free CO₂.", "check_against_measurements": "This method missed its check: for six elements, differences between mean shifts were 0.32 V off, where 0.25 was allowed and predicting no change gives 0.44. That supports a large change's direction, and not its size. The other quantities are unchecked. No measured shift was compared for C. Measured with Sc alone, in other stacks: −0.05 V for a whole film of its oxide, with fixed charge taken out (Adachi et al., ECS Transactions 11(4), 157, 2007).", "limits": "There is no silicon channel, gate metal or fixed charge, and the layer was put at the interface by hand. The potentials have no explicit long-range electrostatics. PET-MAD's energies favour large dipoles more than r²SCAN's do, so it probably exaggerates differences between layers. The slab's free faces can set its gap. The melt's height is fixed by an assumed volume for each oxide, which the added thickness mostly repeats.", "note": "This is one small glass. Its step scatters from glass to glass by 0.6 to 1.2 V, depending on the layer, so only the mean of many is a prediction. A state's shares are as the DFT code divides it among the atoms, and another division would give other shares.", "zero_of_the_shifts": "The blank only adds HfO₂ to HfO₂, which should shift nothing, yet its vacuum step lies 0.26 ± 0.05 V from that of the stack with no layer, for an unknown cause. So the zero of these shifts is unsure by about that much, and those from the blank were mostly more negative than the measured ones. This layer's mean shift is negative from the blank and positive from the stack with no layer, so the calculation doesn't show which way it moves a threshold.", "threshold_shift_of_all_cells_V": {"mean": -0.112, "standard_error": 0.085, "cells": 128, "mean_from_the_stack_with_no_layer": 0.152}, "r2SCAN": {"vacuum_step_hafnia_less_silica_eV": -1.252, "slab_gap_eV": 4.294, "highest_filled_state_shares": {"O": 0.95, "Si": 0.0, "Hf": 0.04, "C": 0.0, "Sc": 0.0}, "lowest_empty_state_shares": {"O": 0.28, "Si": 0.0, "Hf": 0.16, "C": 0.0, "Sc": 0.56}, "threshold_shift_V": -0.025, "largest_force_left_eV_per_angstrom": 0.249, "dopants": {"C": {"effective_coordination_number": 2.96, "oxygen_bond_angstrom": 1.278, "share_of_its_oxygens_on_Si": 0.33, "share_of_its_oxygens_on_Hf": 0.17}, "Sc": {"effective_coordination_number": 4.59, "oxygen_bond_angstrom": 2.065, "share_of_its_oxygens_on_Si": 0.3, "share_of_its_oxygens_on_Hf": 0.7}}, "Si_O_Si_bridges": 44, "oxygens_on_one_Si": 8, "O_O_bonds": 0}, "structure_from_the_learned_potentials": {"cell_angstrom": [10.5, 10.5, 29.0], "elements": "O O O O O O Si O Si Si Si O O O O O Si Si Si O O O O O O Si Si Si O O O Si O O O O Si O O O O Si O O O O Si Si O O Si Si O O Si O O O O O Si Si Si Si O O O Si O O O Si O O Hf O O Hf Hf Hf O O O Hf O O O O Hf O O O Hf O O Hf O O O O Hf O Hf O O Hf O O O O O O Hf Hf Hf O Hf Hf O O O Hf Hf O Hf O O O Hf O Hf O O O O O O O O Hf Hf O O Hf O O C O Sc O Sc O O C O O Sc Sc O O O O O Sc Sc", "tags": "010001100100101110101101100111011110100001101111011100001100000110101010222211121121122122122121222111221222211122111111122211121211212121222211111111111111111111111", "positions_angstrom": [[2.609, 7.785, 8.33], [7.544, 7.79, 12.1], [5.663, 5.964, 8.547], [4.306, 8.141, 6.382], [8.296, 1.01, 6.219], [0.285, 0.619, 12.661], [6.259, 3.818, 11.365], [8.242, 5.737, 7.542], [5.286, 4.387, 8.481], [9.264, 3.912, 11.503], [10.488, 8.053, 6.496], [6.395, 3.799, 7.472], [1.712, 4.993, 12.638], [2.153, 3.563, 5.762], [5.562, 3.713, 9.902], [1.168, 9.685, 9.628], [1.491, 3.279, 12.795], [8.825, 5.439, 6.056], [1.262, 8.082, 9.208], [3.838, 4.085, 7.819], [4.595, 1.113, 10.408], [3.623, 7.367, 14.26], [0.274, 1.742, 6.052], [6.415, 5.403, 11.711], [5.113, 8.526, 12.3], [6.728, 1.001, 6.549], [0.624, 3.317, 6.296], [3.712, 7.809, 12.65], [7.796, 6.76, 9.815], [9.733, 9.375, 11.825], [6.477, 1.127, 8.177], [5.644, 0.26, 9.422], [10.386, 3.246, 12.474], [6.563, 9.942, 10.559], [1.755, 2.673, 14.285], [6.797, 8.0, 7.566], [0.878, 3.508, 9.404], [1.538, 8.068, 5.978], [9.853, 0.628, 8.247], [2.889, 5.972, 6.307], [6.051, 10.086, 6.125], [2.086, 5.796, 11.165], [1.301, 1.922, 9.533], [4.785, 4.361, 5.402], [4.023, 0.821, 13.144], [1.947, 4.572, 10.075], [4.109, 1.804, 11.869], [0.36, 0.598, 9.482], [9.567, 6.902, 5.758], [9.919, 3.789, 10.036], [6.59, 9.11, 11.997], [7.697, 6.372, 11.381], [9.976, 4.324, 5.726], [4.895, 9.647, 8.447], [7.15, 6.618, 8.36], [6.222, 2.207, 5.565], [2.494, 8.791, 12.341], [6.934, 9.48, 15.873], [7.487, 4.775, 5.293], [0.604, 3.731, 7.851], [3.409, 4.463, 6.285], [5.507, 8.925, 7.128], [6.265, 3.812, 5.851], [7.836, 10.149, 14.698], [1.209, 7.035, 10.483], [0.049, 7.833, 8.148], [7.784, 3.213, 11.478], [2.859, 7.511, 6.747], [9.008, 5.502, 11.829], [9.984, 9.557, 6.147], [5.226, 2.958, 12.257], [9.77, 0.587, 6.64], [8.798, 3.636, 21.693], [1.805, 8.886, 21.7], [7.048, 10.3, 22.178], [3.548, 1.24, 23.707], [1.692, 4.58, 17.94], [3.447, 0.742, 18.053], [0.01, 5.817, 17.741], [5.3, 2.387, 23.281], [5.313, 1.224, 18.578], [5.229, 4.436, 17.949], [3.553, 8.932, 23.658], [0.086, 0.704, 18.452], [6.661, 3.244, 14.851], [1.801, 6.165, 21.89], [7.051, 6.491, 23.702], [0.105, 7.438, 19.183], [7.05, 5.05, 22.177], [1.8, 3.637, 21.696], [3.85, 9.942, 16.486], [5.303, 3.634, 21.694], [3.549, 10.299, 22.182], [6.637, 1.924, 16.584], [8.8, 8.884, 21.696], [0.326, 8.672, 16.035], [0.051, 6.491, 23.704], [5.298, 0.913, 21.892], [7.05, 1.242, 23.703], [8.894, 9.782, 17.948], [1.896, 3.444, 16.202], [3.075, 10.174, 19.734], [8.799, 2.388, 23.278], [3.551, 3.682, 23.652], [3.583, 7.467, 18.934], [1.802, 7.636, 23.282], [1.8, 0.914, 21.892], [0.049, 1.242, 23.705], [3.552, 6.489, 23.703], [8.972, 4.688, 18.005], [0.507, 7.542, 14.321], [3.705, 4.857, 20.08], [0.05, 10.301, 22.181], [3.55, 5.05, 22.176], [8.835, 8.616, 19.636], [7.37, 10.12, 20.016], [5.29, 3.243, 19.625], [1.894, 3.687, 19.679], [6.616, 5.01, 20.03], [0.564, 4.919, 15.771], [3.367, 2.4, 19.364], [5.301, 7.637, 23.278], [1.8, 2.387, 23.28], [0.049, 8.932, 23.656], [5.356, 6.307, 18.957], [0.306, 2.295, 19.727], [7.237, 7.53, 18.91], [8.8, 0.911, 21.89], [1.936, 8.516, 19.489], [5.298, 8.885, 21.693], [7.278, 0.824, 18.422], [9.4, 7.27, 16.723], [5.301, 6.162, 21.888], [0.084, 4.837, 20.048], [7.048, 8.933, 23.653], [8.999, 1.872, 18.045], [7.05, 3.684, 23.654], [3.735, 2.183, 16.232], [0.047, 3.684, 23.651], [0.05, 5.052, 22.178], [8.801, 7.637, 23.281], [8.801, 6.164, 21.89], [0.02, 9.98, 20.082], [9.04, 3.428, 19.514], [5.547, 7.002, 16.99], [1.542, 9.95, 14.949], [10.06, 0.094, 11.778], [7.867, 1.352, 14.805], [3.083, 0.676, 14.846], [3.332, 4.724, 15.567], [0.811, 9.149, 13.189], [3.484, 6.483, 11.644], [1.267, 9.562, 17.794], [7.064, 2.183, 15.411], [7.204, 2.441, 19.689], [7.15, 10.018, 13.224], [7.448, 7.864, 16.91], [1.828, 6.134, 14.74], [1.878, 7.281, 16.516], [9.348, 9.635, 14.891], [9.748, 0.787, 10.696], [2.626, 2.58, 11.835], [1.557, 1.689, 17.393], [4.994, 3.735, 16.088], [3.822, 7.939, 16.32]]}, "structure_after_r2SCAN": {"cell_angstrom": [10.5, 10.5, 29.0], "elements": "O O O O O O Si O Si Si Si O O O O O Si Si Si O O O O O O Si Si Si O O O Si O O O O Si O O O O Si O O O O Si Si O O Si Si O O Si O O O O O Si Si Si Si O O O Si O O O Si O O Hf O O Hf Hf Hf O O O Hf O O O O Hf O O O Hf O O Hf O O O O Hf O Hf O O Hf O O O O O O Hf Hf Hf O Hf Hf O O O Hf Hf O Hf O O O Hf O Hf O O O O O O O O Hf Hf O O Hf O O C O Sc O Sc O O C O O Sc Sc O O O O O Sc Sc", "tags": "010001100100101110101101100111011110100001101111011100001100000110101010222211121121122122122121222111221222211122111111122211121211212121222211111111111111111111111", "positions_angstrom": [[2.609, 7.785, 8.33], [7.515, 7.79, 12.11], [5.663, 5.964, 8.547], [4.306, 8.141, 6.382], [8.296, 1.01, 6.219], [0.287, 0.62, 12.633], [6.27, 3.814, 11.353], [8.242, 5.737, 7.542], [5.286, 4.387, 8.481], [9.27, 3.918, 11.481], [10.488, 8.053, 6.496], [6.395, 3.799, 7.472], [1.727, 4.937, 12.502], [2.153, 3.563, 5.762], [5.554, 3.726, 9.902], [1.159, 9.689, 9.627], [1.495, 3.221, 12.675], [8.825, 5.439, 6.056], [1.259, 8.091, 9.198], [3.838, 4.085, 7.819], [4.604, 1.163, 10.282], [3.709, 7.363, 14.097], [0.274, 1.742, 6.052], [6.41, 5.392, 11.735], [5.074, 8.542, 12.099], [6.728, 1.001, 6.549], [0.624, 3.317, 6.296], [3.69, 7.844, 12.516], [7.781, 6.758, 9.823], [9.589, 9.489, 11.745], [6.477, 1.127, 8.177], [5.663, 0.264, 9.392], [10.374, 3.231, 12.462], [6.594, 9.994, 10.548], [1.838, 2.524, 14.093], [6.797, 8.0, 7.566], [0.924, 3.503, 9.379], [1.538, 8.068, 5.978], [9.853, 0.628, 8.247], [2.889, 5.972, 6.307], [6.051, 10.086, 6.125], [2.09, 5.785, 11.068], [1.352, 1.916, 9.462], [4.785, 4.361, 5.402], [4.041, 0.732, 12.901], [2.01, 4.592, 9.958], [4.106, 1.813, 11.728], [0.38, 0.616, 9.46], [9.567, 6.902, 5.758], [9.991, 3.819, 10.046], [6.568, 9.12, 11.957], [7.68, 6.37, 11.387], [9.976, 4.324, 5.726], [4.895, 9.647, 8.447], [7.15, 6.618, 8.36], [6.222, 2.207, 5.565], [2.442, 8.807, 12.287], [7.252, 9.815, 16.005], [7.487, 4.775, 5.293], [0.604, 3.731, 7.851], [3.409, 4.463, 6.285], [5.507, 8.925, 7.128], [6.265, 3.812, 5.851], [7.983, 10.176, 14.57], [1.171, 7.024, 10.452], [0.049, 7.833, 8.148], [7.795, 3.218, 11.387], [2.859, 7.511, 6.747], [8.996, 5.502, 11.825], [9.984, 9.557, 6.147], [5.216, 2.945, 12.224], [9.77, 0.587, 6.64], [9.154, 3.548, 21.182], [2.161, 8.799, 21.189], [7.405, 10.213, 21.667], [3.905, 1.153, 23.196], [2.131, 4.54, 17.585], [3.784, 0.614, 17.703], [0.345, 5.659, 17.425], [5.656, 2.3, 22.77], [5.653, 1.11, 18.03], [5.544, 4.306, 17.444], [3.91, 8.844, 23.147], [0.438, 0.624, 18.067], [7.092, 3.273, 14.301], [2.158, 6.077, 21.379], [7.407, 6.404, 23.191], [0.484, 7.372, 18.771], [7.406, 4.963, 21.666], [2.157, 3.549, 21.184], [4.085, 9.822, 16.094], [5.659, 3.546, 21.183], [3.906, 10.212, 21.67], [6.975, 2.115, 16.135], [9.156, 8.797, 21.185], [0.471, 8.565, 15.956], [0.408, 6.404, 23.193], [5.655, 0.826, 21.381], [7.407, 1.154, 23.192], [9.562, 9.556, 17.41], [2.27, 3.406, 15.879], [3.547, 10.028, 19.387], [9.155, 2.301, 22.767], [3.908, 3.595, 23.141], [3.91, 7.4, 18.361], [2.159, 7.548, 22.771], [2.157, 0.827, 21.381], [0.406, 1.155, 23.194], [3.908, 6.402, 23.192], [9.294, 4.49, 17.515], [0.613, 7.452, 14.166], [4.104, 4.794, 19.563], [0.406, 10.214, 21.67], [3.907, 4.963, 21.665], [9.205, 8.478, 19.141], [7.807, 10.02, 19.402], [5.654, 3.111, 19.135], [2.187, 3.408, 19.182], [7.003, 4.884, 19.518], [0.843, 4.789, 15.48], [3.782, 2.231, 19.109], [5.657, 7.549, 22.767], [2.157, 2.3, 22.769], [0.406, 8.845, 23.145], [5.651, 6.116, 18.5], [0.527, 2.165, 19.392], [7.566, 7.428, 18.452], [9.156, 0.824, 21.379], [2.297, 8.424, 19.083], [5.655, 8.798, 21.182], [7.581, 0.66, 17.787], [9.578, 7.06, 16.469], [5.657, 6.075, 21.377], [0.419, 4.734, 19.518], [7.404, 8.846, 23.142], [9.331, 1.695, 17.555], [7.407, 3.597, 23.143], [4.022, 2.078, 15.814], [0.404, 3.596, 23.14], [0.406, 4.964, 21.666], [9.157, 7.549, 22.77], [9.157, 6.076, 21.379], [0.388, 9.871, 19.633], [9.282, 3.282, 19.025], [5.842, 6.919, 16.55], [1.473, 9.934, 14.81], [10.029, 0.174, 11.737], [8.259, 1.346, 14.477], [3.148, 0.52, 14.588], [3.638, 4.65, 15.144], [0.673, 9.078, 13.085], [3.466, 6.5, 11.538], [1.779, 9.58, 17.471], [7.455, 2.267, 14.962], [7.508, 2.287, 19.157], [7.004, 9.972, 13.285], [7.7, 7.755, 16.494], [1.981, 6.101, 14.474], [1.975, 7.159, 16.327], [9.338, 9.329, 14.601], [9.794, 0.911, 10.666], [2.63, 2.583, 11.674], [1.965, 1.766, 17.249], [5.316, 3.618, 15.572], [3.995, 7.817, 16.166]]}, "run_times": ["melt and quench of 2 cells with the learned potential PET-MAD, 64 runs (165 atoms): 2,082 to 5,912 s each on 4 vCPUs (AMD EPYC, Intel Xeon).", "r²SCAN relaxation, 128 runs (165 atoms): 123 to 1,053 s each on 16 vCPUs (AMD EPYC, Intel Xeon).", "HSE06 single point, 4 runs (165 atoms): 531 to 640 s each on 16 vCPUs (AMD EPYC, Intel Xeon)."]}